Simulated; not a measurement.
{"formula": "La2CuFeO6", "space_group": "P2_1/c", "property": "electric field gradients and quadrupole couplings", "method": {"name": "r²SCAN+U (U = 3 eV on Cu and 2.5 eV on Fe)", "program": "dft", "known_error": "In our tests on 74 crystals, none a known magnet or with a U, 83 quadrupole couplings lay typically 10% from the measured ones, but small ones can be far off, and in four salts with nearly degenerate d orbitals Fe's Mössbauer splittings were mostly 1.6 to 3 times too large."}, "notes": ["The gradients are for atoms at rest. Vzz is the tensor's principal value of largest size. A coupling is the size of eQVzz/h, for the isotope's tabulated quadrupole moment Q (Stone, IAEA, INDC(NDS)-0833, 2021). A site's number counts its element's sites in the structure's order.", "The gradients are those of the magnetic state, whose order, uneven filling of the orbitals or slight distortion can give a site a gradient or an asymmetry that the structure's symmetry forbids. Where it makes a site's atoms differ, the largest is given. An NQR line leaves out the hyperfine field of that order, which would split it.", "The remaining notes are on the crystal's structure and ground state.", "In our tests on ten oxides and oxychlorides of divalent Cu, the gap in r²SCAN with a U missed measured ones by 0.4 eV on average, and was from 1.0 too narrow to 0.4 too wide.", "r²SCAN+U can choose the wrong magnetic order, or give one to a crystal that really has none.", "Where Cu is beyond divalent, the gap and the moments can be false: r²SCAN with a U gave both to LaCuO₃, whose films are paramagnetic metals (Wang et al., arXiv:2504.07369, 2025)."], "structure": {"cell": {"a": 5.531, "b": 5.507, "c": 9.55, "beta": 125.39}, "sites": [["La", "4e", 0.255, 0.0249, 0.7497], ["Cu", "2a", 0, 0, 0], ["Fe", "2d", 0.5, 0, 0.5], ["O", "4e", 0.1824, 0.0096, 0.2515], ["O", "4e", 0.2629, 0.7223, 0.0368], ["O", "4e", 0.3148, 0.2249, 0.0371]], "relaxed_in": "r²SCAN+U (U = 3 eV on Cu and 2.5 eV on Fe)", "starting_structure": "a guess, made by putting other elements into another crystal's structure, and relaxing or resizing it with learned potentials"}, "values": {"sites": {"La": {"Vzz_1e21_V_per_m2": -10.1, "asymmetry": 0.21, "isotope": "139La", "quadrupole_coupling_size_MHz": 50.3, "highest_NQR_line_MHz": 10.7}, "Cu": {"Vzz_1e21_V_per_m2": 0.41, "asymmetry": 0.4, "Vzz_axis": "towards a neighbouring O", "isotope": "63Cu", "quadrupole_coupling_size_MHz": 2.2, "highest_NQR_line_MHz": 1.13}, "Fe": {"Vzz_1e21_V_per_m2": -0.37, "asymmetry": 0.44}, "O1": {"Vzz_1e21_V_per_m2": 7.83, "asymmetry": 0.1, "isotope": "17O", "quadrupole_coupling_size_MHz": 4.85, "highest_NQR_line_MHz": 1.45}, "O2": {"Vzz_1e21_V_per_m2": 7.81, "asymmetry": 0.13, "isotope": "17O", "quadrupole_coupling_size_MHz": 4.84, "highest_NQR_line_MHz": 1.45}, "O3": {"Vzz_1e21_V_per_m2": 7.83, "asymmetry": 0.13, "isotope": "17O", "quadrupole_coupling_size_MHz": 4.84, "highest_NQR_line_MHz": 1.45}}}, "ground_state": {"method": "r²SCAN+U", "program": "dft", "energy_above_hull_meV_per_atom": 0, "magnetic_order": "ferrimagnetic"}, "notes_on_the_results": {"notes": ["By Löwdin's projections, Cu's d orbitals hold 9.13 electrons, and dxy + dx²−y² − (dxz + dyz)/2 − dz² is +0.01, with z along the axis of Vzz. These counts move charge from anions to cations, so they compare only between sites with like neighbours, and to about 0.03 electron. A positive imbalance makes Vzz more positive, but uneven p orbitals, which aren't counted, often outweigh it."]}, "run_times": {"this_property": ["r²SCAN+U single point with electric field gradients (20 atoms, 150 k-points, spin-polarised): 38 s on 16 vCPUs (AMD EPYC).", "r²SCAN+U single point (20 atoms, 150 k-points, spin-polarised): 57 s on 16 vCPUs (AMD EPYC).", "Together these used 25 vCPU-minutes."]}}